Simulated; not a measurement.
{"formula": "LiCaAlF6", "space_group": "P-31c", "property": "relaxed structure and ground state", "method": {"name": "r²SCAN0", "program": "dft", "in_general": "The crystal is relaxed with density functional theory in a plane-wave PAW code, using r²SCAN0, a hybrid of r²SCAN with a quarter of exact exchange, with spin. DFT starts from a learned potential's guess (PET-MAD or PET-OMat) where that lies near the starting structure, and from the starting structure too where the guess goes far. A few collinear magnetic orders are tried wherever a moment survives, and the relaxation keeps the starting symmetry unless such an order lowers it. All this is at 0 K, for perfectly ordered crystals, without zero-point energy, spin–orbit coupling, a Hubbard U or long-range dispersion forces. Here r²SCAN relaxes each crystal first and searches its magnetic orders. r²SCAN0 then relaxes it again on a coarser k-mesh, and its energy is corrected to the usual mesh by the change that r²SCAN shows between the two. In HSE06, where we tested it, that leaves an error of about 2 meV per atom in an insulator, and up to 20 in a metal. Where both functionals give a crystal no moments and a gap of over 0.15 eV, and r²SCAN shows that the coarser mesh displaces its structure, that is corrected in the same way."}, "values": {"volume_Å3_per_atom": 11.38, "density_g_per_cm3": 3.05, "formation_energy_eV_per_atom": -3.971, "band_gap_eV": 11.61, "least_direct_gap_eV": 11.66, "magnetic_order": "none"}, "structure": {"cell": {"a": 4.956, "c": 9.633}, "sites": [["Li", "2c", "1/3", "2/3", 0.25], ["Ca", "2b", 0, 0, 0], ["Al", "2d", "2/3", "1/3", 0.25], ["F", "12i", 0.0288, 0.376, 0.6439]], "relaxed_in": "r²SCAN0", "starting_structure": "a measured one from the Crystallography Open Database", "before_relaxation": {"space_group": "P-31c", "cell": {"a": 5.007, "c": 9.642}, "sites": [["Li", "2c", "1/3", "2/3", 0.25], ["Ca", "2b", 0, 0, 0], ["Al", "2d", "2/3", "1/3", 0.25], ["F", "12i", 0.0311, 0.3769, 0.6434]]}}, "measured": ["Measured at an unlisted temperature: a = 5.007 Å and c = 9.642 Å (Crystallography Reports 38, 446, 1993; COD 9012618). The relaxed volume is 2.1% smaller. In the measured cell, the relaxed fractional coordinates put every atom within 0.02 Å of its measured place."], "notes_on_the_results": {"notes": ["Relaxed LiCaAlF₆: space group P-31c, 18 atoms in the primitive cell, 11.38 Å³ per atom, 3.05 g/cm³", "Neighbours: Li has 6 F at 1.98 Å [LiF₆ octahedron, angles 77 to 96°]. Ca has 6 F at 2.27 Å [CaF₆ octahedron, angles 87 to 93°]. Al has 6 F at 1.80 Å [AlF₆ octahedron]. F has 1 Al at 1.80 Å, 1 Li at 1.98 Å and 1 Ca at 2.27 Å. The shortest Li–Al distance is 2.86 Å, Li–Ca 3.74 Å and Ca–Al 3.74 Å.", "Formation energy: −3.971 eV per atom, from bcc Li (space group Im-3m), fcc Ca (space group Fm-3m), fcc Al (space group Fm-3m) and F₂ molecules.", "Magnetism: no moments.", "r²SCAN had relaxed the crystal to 11.55 Å³ per atom.", "Band gap (r²SCAN0): 11.61 eV, indirect, from a point near k = (0.22, 0.22, 0.08) to Γ. The least direct gap is 11.66 eV, at Γ. On this structure r²SCAN's gap is 8.91 eV, and its least direct gap is 8.95 eV. Here k is in the reciprocal axes of the conventional cell."]}, "run_times": {"this_calculation": ["r²SCAN single point, 4 runs (18 atoms): from 7 s (32 k-points) to 15 s (256 k-points) on 4 vCPUs (Intel Xeon), summing to 49 s.", "r²SCAN relaxation (18 atoms, 48 k-points, 5 steps): 11 s on 4 vCPUs (Intel Xeon).", "r²SCAN0 relaxation (18 atoms, 32 k-points, 5 steps): 41 s on 16 vCPUs (Intel Xeon).", "r²SCAN single point with band energies, 2 runs (18 atoms, 48 k-points): 11 s (bands at 22 k-points) and 21 s (bands at 55 k-points) on 4 vCPUs (Intel Xeon).", "r²SCAN0 single point with band energies (18 atoms, 32 k-points, bands at 2 k-points): 19 s on 16 vCPUs (Intel Xeon).", "Together these used 22 vCPU-minutes."]}}